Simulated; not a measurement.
{"formula": "SrLaAu4", "space_group": "Immm", "property": "electric field gradients and quadrupole couplings", "method": {"name": "r²SCAN", "program": "dft", "known_error": "These runs use's own PAW data, which differ from the ground state's."}, "notes": ["The gradients are for atoms at rest. Vzz is the tensor's principal value of largest size. A coupling is the size of eQVzz/h, for the isotope's tabulated quadrupole moment Q (Stone, IAEA, INDC(NDS)-0833, 2021).", "Spin–orbit coupling is left out, which can move the gradients at and beside Au. In our tests it moved some heavy elements' by next to nothing, and Bi's in Bi₂Se₃ by over half."], "caution": "Some of these results are doubtful; see the notes after them.", "values": {"sites": {"Sr": {"Vzz_1e21_V_per_m2": -2.19, "asymmetry": 0.77, "isotope": "87Sr", "quadrupole_coupling_size_MHz": 16.2, "highest_NQR_line_MHz": 2.56}, "La": {"Vzz_1e21_V_per_m2": -5.61, "asymmetry": 0.18, "isotope": "139La", "quadrupole_coupling_size_MHz": 28.0, "highest_NQR_line_MHz": 5.97}, "Au": {"Vzz_1e21_V_per_m2": 28.3, "asymmetry": 0.18, "Vzz_axis": "along b", "isotope": "197Au", "quadrupole_coupling_size_MHz": 375, "highest_NQR_line_MHz": 188}}}, "structure": {"cell": {"a": 4.693, "b": 7.656, "c": 8.314}, "sites": [["Sr", "2a", 0, 0, 0], ["La", "2d", 0.5, 0, 0.5], ["Au", "8l", 0, 0.2329, 0.3343]], "relaxed_in": "r²SCAN", "starting_structure": "a calculated one from the Alexandria database"}, "ground_state": {"method": "r²SCAN", "program": "dft", "energy_above_hull_meV_per_atom": 7, "magnetic_order": "none"}, "notes_on_the_results": {"notes": ["By Löwdin's projections in the DFT code, Au's d orbitals hold 9.70 electrons, and dxy + dx²−y² − (dxz + dyz)/2 − dz² is −0.03, with z along the axis of Vzz. These counts move charge from anions to cations, so they compare only between sites with like neighbours, and to about 0.03 electron. A positive imbalance makes Vzz more positive, but uneven p orbitals, which aren't counted, often outweigh it.", "The gradient at Au is less sure than the known error says. Those of linear gold(I) were 11 to 38% too small, and those of square-planar gold(III) up to 1.9 mm/s off, most of all where the measured one is near zero.", "At Sr and La, a coarser mesh of k-points may change the gradient by up to a quarter, or by 0.04 × 10²¹ V/m² where it is small."]}, "run_times": {"this_property": ["r²SCAN single point with electric field gradients (6 atoms, 2,916 k-points): 87 s on 4 vCPUs (Intel Xeon).", "r²SCAN single point with electric field gradients on a coarser k-mesh as a check (6 atoms, 1,296 k-points): 18 s on 4 vCPUs (AMD EPYC).", "r²SCAN single point (6 atoms, 576 k-points): 21 s on 4 vCPUs (AMD EPYC).", "Together these used 8.4 vCPU-minutes."]}}